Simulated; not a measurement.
{"formula": "GaS", "space_group": "P-6m2", "property": "point defect", "of": {"defect": "interstitial H"}, "method": {"name": "r²SCAN+rVV10 supercell at one k-point, searched from several starting structures in PBEsol, corrected for its size, and set against HSE06's band edges", "program": "VASP 6.6.1, with our DFT code for the band edges and the permittivity, and pydefect 0.10.1 for the correction", "known_error": "Hydrogen's levels were 0.07 eV from measured ones on average in eight semiconductors; formation energies were 0.5 eV off for Schottky and Frenkel pairs, nearly all in halides, and a like calculation of neutral oxygen vacancies was 0.8 eV off."}, "notes": ["Charges from +1 to −1 were calculated, in a supercell of 56 atoms whose images lie 9.5 Å apart. There, at one mean-value k-point, away from Γ, VASP relaxed 15 defect structures with PBEsol, and then, with r²SCAN+rVV10, the best at each charge that the defect held. A relaxation stops, often at its first step in the second functional, once it is predicted to gain under 4 meV more in the first or 8 meV in the second, and that gain is counted. One that runs out of steps may have up to 50 meV left. The size correction (after Kumagai and Oba) uses a static permittivity of 5.4 to 9.5 by axis.", "H₂ is taken as no richer than at 1000 K and 1 bar, and all else is at 0 K. Steam and hydrogen's other gaseous compounds are counted only as solids at 0 K, so in a crystal that hydrogen reduces easily the true formation energy is higher.", "Only its likeliest places were calculated, so a lower one may have been missed. Only the nearest neighbours are listed, so longer bonds may be left out.", "The remaining notes are on the crystal's structure and ground state.", "The gap in r²SCAN+rVV10 is typically 20 to 30% too narrow, by our tests."], "structure": {"cell": {"a": 3.58, "c": 15.522}, "sites": [["Ga", "2g", 0, 0, 0.0785], ["Ga", "2h", "1/3", "2/3", 0.4215], ["S", "2g", 0, 0, 0.3525], ["S", "2i", "2/3", "1/3", 0.1475]], "relaxed_in": "r²SCAN+rVV10", "starting_structure": "a calculated one from the Alexandria database"}, "values": {"host_band_gap_eV": 2.4, "stable_charges": [1, -1], "transition_levels": [{"charges": "+1/-1", "above_valence_band_eV": 1.19, "below_conduction_band_eV": 1.2}], "formation_energy_with_fermi_level_at_valence_band_top_eV": {"+1": 0.82, "0": 2.32, "-1": 3.21}, "formation_energy_with_fermi_level_in_mid_gap_eV": 2.01, "growth_for_these_energies": {"favours_the_defect": "most", "chemical_potentials_from_elements_at_0_K_eV": {"H": -0.71}, "in_equilibrium_with": ["H₂ gas at 1000 K and 1 bar"]}, "capture_of_a_carrier": {"charge_before": 0, "captures": "hole", "zero_phonon_line_eV": 1.5, "relaxation_energy_eV": 1.76, "mean_phonon_energy_meV": null, "huang_rhys_factor": null, "classical_barrier_to_nonradiative_capture_eV": null, "emission_peak_if_radiative_eV": null, "emission_width_at_300_K_eV": null}}, "ground_state": {"method": "r²SCAN+rVV10", "program": "our DFT code", "energy_above_hull_meV_per_atom": 0, "magnetic_order": "none"}, "notes_on_the_results": {"notes": ["Aligned by the mean electrostatic potential, HSE06's valence-band top lies 0.29 eV below r²SCAN+rVV10's, and its conduction-band bottom 0.20 eV above r²SCAN+rVV10's, whose gap is 1.91 eV with the supercell's settings. Unless it is said below, a deep level stays put while those edges move, so its depth changes by that edge's shift.", "The level (+1/−1) takes more than one electron at once (negative U), and there the charge 0 lies 0.30 eV higher.", "At a charge of +1, it has 1 S at 1.37 Å. At a charge of −1, it has 6 Ga at 2.35 Å.", "At a charge of 0 the defect can capture a hole from the valence-band top, which frees 1.50 eV. The atoms then rearrange, by 7.1 amu^½ Å in mass-weighted distance, and give 1.76 eV to phonons, which is more than that, so it gives off no light. Of that relaxation, 0.17 eV is the correction for the cell's size, mostly for the ions' polarisation beyond it. The motion and its forces are only those within the cell. An atom moves by 1.5 Å or more, so that distance is too long if a like site lies nearer. By the forces that set off that motion, the phonons' mean energy is 9 meV, and so the Huang–Rhys factor is 186. The two states' parabolas cross 0.01 eV up, which is the classical barrier to capture without light. Any error in HSE06's gap passes into these energies. This capture is at the level (+1/0), 1.50 eV above the valence-band top and 0.90 eV below the conduction-band bottom. That isn't among the levels above, since the state at a charge of 0 misses being stable by 0.30 eV where it comes nearest. In that state, with one unpaired electron, it has 6 Ga at 2.31 to 2.38 Å. One pair of parabolas doesn't describe so long a move, so the phonons' energy, the Huang–Rhys factor and the barrier can't be trusted. In our tests in GaN, this method's emission peaks were 0.15 to 0.9 eV too low."]}, "run_times": {"this_property": ["Our DFT code, r²SCAN single point, 2 runs (8 atoms): 7 s (98 k-points) and 10 s (363 k-points) on 4 vCPUs (AMD EPYC).", "Our DFT code, r²SCAN single point with band energies, 2 runs (8 atoms, 98 k-points): 8 s (bands at 12 k-points) and 11 s (bands at 53 k-points) on 4 vCPUs (AMD EPYC).", "Our DFT code, HSE06 single point with band energies (8 atoms, 98 k-points, bands at 3 k-points): 39 s on 16 vCPUs (AMD EPYC).", "Our DFT code, r²SCAN single point with band energies (8 atoms, 128 k-points, bands at 4 k-points): 9 s on 4 vCPUs (Intel Xeon).", "Our DFT code, r²SCAN DFPT Γ-point phonons, permittivity and Born charges with their ground state (8 atoms, 128 k-points, further k-points of its own for the field's response): 27 s on 16 vCPUs (AMD EPYC).", "pydefect, finite-size charge corrections, 17 runs: 2 s each on 4 vCPUs (Intel Xeon), summing to 34 s.", "Its runs, timed or not, include those on the perfect crystal, and any on an element, but not those behind its hull of competing phases."]}}